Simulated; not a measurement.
{"formula": "KCuZrSe3", "space_group": "Cmcm", "property": "orbital make-up of the electronic states", "method": {"name": "r²SCAN, with Löwdin's projections of the states", "program": "our DFT code", "known_error": "In our tests on 61 crystals, our DFT code and VASP agreed within 0.05 eV on a centre and 1 point on a share nine times in ten, but another choice of orbitals often changes a share by 10 to 60% of itself, and typically moves a centre by 0.1 eV, or by 0.3 for an early metal's d and 0.7 for a metal's p."}, "notes": ["Our DFT code projects the states on free atoms' orbitals, made orthogonal by Löwdin's method, and our own script averages over energy, so counts and shares are approximate.", "A shell's centre is the mean energy of the middle 80% of its filled states, over all its element's atoms, and its marks are the means around their 10% and 90% points. Its count includes its share of the bonds, so a formally empty shell has one too.", "Energies are from the valence-band top, and states are counted down to −12 eV, or −17 for K 3p, Zr 4d and Se 4p. A shell may have gaps between its marks, so its centre is a mean and needn't be a level. Weight in a distant band can pull a mark far out, and the centre too.", "The shares of the highest filled and the lowest empty state are means over any states that are degenerate with them. Those within 0.3 eV can differ, since a flatter band nearby can outweigh that state.", "The rest of the states lies in shells that aren't named, such as most elements' outer s, or in no orbital, as between the atoms. Most metals' empty p shells aren't projected on, so their neighbours' counts and shares take in part of that weight.", "These states are calculated without spin–orbit coupling, which would split Se 4p.", "The remaining notes are on the crystal's structure and ground state.", "r²SCAN puts Cu's and Ag's filled d levels too high, so such a compound's gap is typically 0.6 to 1.1 eV too narrow, and can close."], "structure": {"cell": {"a": 3.898, "b": 14.682, "c": 10.206}, "sites": [["K", "4c", 0, 0.2519, 0.25], ["Cu", "4c", 0, 0.5328, 0.25], ["Zr", "4a", 0, 0, 0], ["Se", "4c", 0, 0.9328, 0.25], ["Se", "8f", 0, 0.3765, 0.5541]], "relaxed_in": "r²SCAN", "starting_structure": "a calculated one from the Materials Project"}, "values": {"filled_shells": {"K 3p": {"electrons_per_atom": 6.0, "centre_eV": -14.41, "lower_mark_eV": -14.6, "upper_mark_eV": -14.1}, "Cu 3d": {"electrons_per_atom": 9.7, "centre_eV": -2.5, "lower_mark_eV": -3.9, "upper_mark_eV": -1.1}, "Zr 4d": {"electrons_per_atom": 2.7, "centre_eV": null, "lower_mark_eV": null, "upper_mark_eV": -1.4}, "Se 4p": {"electrons_per_atom": 4.8, "centre_eV": -3.2, "lower_mark_eV": -4.9, "upper_mark_eV": -1.1}}, "shares_within_0.3_eV_of_the_valence_band_top_percent": {"Se 4p": 62, "Cu 3d": 31, "Zr 4d": 5, "the rest": 2}, "shares_within_0.3_eV_of_the_conduction_band_bottom_percent": {"Zr 4d": 77, "Se 4p": 14, "Cu 3d": 2, "the rest": 8}, "shares_of_the_highest_filled_state_percent": {"Se 4p": 70, "Cu 3d": 29, "the rest": 1}, "shares_of_the_lowest_empty_state_percent": {"Zr 4d": 79, "Se 4p": 9, "Cu 3d": 2, "the rest": 10}}, "ground_state": {"method": "r²SCAN", "program": "our DFT code", "energy_above_hull_meV_per_atom": 0, "magnetic_order": "none"}, "notes_on_the_results": {"notes": ["Part of Zr 4d lies far down, among the s bands, which pull its lower mark down to −9.3 eV, and can pull its centre too, which comes out at −3.53 eV, so neither is given as a value.", "The highest energy at which K 3p holds most of the states is −14.27 eV, and the next band begins 0.05 eV above that."]}, "run_times": {"this_property": ["Our DFT code, r²SCAN single point with density of states (12 atoms, 192 k-points, 1,350-point k-mesh for the density of states): 46 s on 16 vCPUs (AMD EPYC)."]}}